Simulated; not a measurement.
{"formula": "Sr3Si4", "space_group": "P4_2/mnm", "property": "spin–orbit splittings at the band edges", "method": {"name": "r²SCAN with spin–orbit coupling", "program": "dft", "known_error": "In our tests on 11 semiconductors with no atom heavier than tellurium, r²SCAN's split-off energies were typically 5% under the measured ones (in Carrier and Wei, arXiv:cond-mat/0403409), while its gaps are usually too narrow, and its spin splittings have had only one test against measurement (Sakano et al., arXiv:1205.3005)."}, "notes": ["The bands, and so the gap, were made self-consistent with spin–orbit coupling, with no atom moved.", "The crystal has an inversion, which with time reversal keeps every level twofold, so no band's spins are split.", "Coordinates of k are in the reciprocal axes of the conventional cell."], "caution": "The crystal's structure or ground state is in some doubt; see the notes after the results.", "structure": {"cell": {"a": 8.186, "c": 11.334}, "sites": [["Sr", "4d", 0, 0.5, 0.25], ["Sr", "4e", 0, 0, 0.1692], ["Sr", "4f", 0.3356, 0.3356, 0], ["Si", "8i", 0.092, 0.7001, 0], ["Si", "8j", 0.1999, 0.1999, 0.3494]], "relaxed_in": "r²SCAN", "starting_structure": "a guess, made by putting other elements into another crystal's structure, and relaxing or resizing it with learned potentials"}, "values": {"r²SCAN_gap_without_the_coupling_eV": 0.16, "r²SCAN_gap_with_the_coupling_eV": 0.15, "valence_top_at": "near k = (0, 0, 0.48)", "conduction_bottom_at": "Γ", "valence_spin_splitting_meV": 0, "valence_spin_splitting_coefficient_α_eV_Å": 0, "conduction_spin_splitting_meV": 0, "conduction_spin_splitting_coefficient_α_eV_Å": 0}, "ground_state": {"method": "r²SCAN", "program": "dft", "energy_above_hull_meV_per_atom": 20, "magnetic_order": "none"}, "notes_on_the_results": {"notes": ["Without the coupling, neither edge is a threefold level that lies clear of the other bands, so no split-off energy is given.", "The remaining notes are on the crystal's structure and ground state.", "Another structure of this formula, one from Alexandria in space group Immm, lies 6 meV per atom below the crystal.", "In r²SCAN, a gap as narrow as this crystal's is often half the real one, or less."]}, "run_times": {"this_property": ["r²SCAN+SOC single point with band energies (28 atoms, 36 k-points, with a search for the band edges over many further k-points): 49 s on 16 vCPUs (Intel Xeon)."]}}